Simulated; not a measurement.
{"formula": "La2PdAu3Sn4", "space_group": "P-4m2", "property": "Bader charges", "method": {"name": "r²SCAN, with Bader's analysis of the density", "program": "our DFT code", "known_error": "In our tests on over 100 crystals, our DFT code's and VASP's mean charges of an element differed by 0.01 e in the median, and by about 0.3 e at most, in perchlorates, where our DFT code's match a calculation with all the electrons."}, "notes": ["Sites are numbered by element in the order of the structure's list, and are given only where an element's atoms differ by 0.05 e or more.", "A Bader charge is not an oxidation state: in a salt it's usually smaller, and in an alloy it also counts how the atoms share the space.", "Our own script averages the atoms' charges, and gives any maximum of the density on a bond between two like atoms of a non-metal or metalloid to those atoms.", "Electrons between the atoms, as in an electride, count as an atom's unless the density has a maximum there.", "The values leave out spin–orbit coupling."], "structure": {"cell": {"a": 4.643, "c": 11.17}, "sites": [["La", "2g", 0, 0.5, 0.2343], ["Pd", "1a", 0, 0, 0], ["Au", "1b", 0.5, 0.5, 0], ["Au", "2g", 0, 0.5, 0.6387], ["Sn", "1c", 0.5, 0.5, 0.5], ["Sn", "1d", 0, 0, 0.5], ["Sn", "2g", 0, 0.5, 0.876]], "relaxed_in": "r²SCAN", "starting_structure": "a calculated one from the Alexandria database"}, "values": {"mean_charges_e": {"La": 1.62, "Pd": -0.78, "Au": -1.14, "Sn": 0.25}, "charges_of_unlike_sites_e": {"Au1": -1.01, "Au2": -1.21, "Sn1": 0.28, "Sn2": 0.28, "Sn3": 0.21}, "mean_basin_volumes_Å3": {"La": 24.3, "Pd": 22.1, "Au": 26.5, "Sn": 22.6}}, "ground_state": {"method": "r²SCAN", "program": "our DFT code", "energy_above_hull_meV_per_atom": 20, "magnetic_order": "none"}, "run_times": {"this_property": ["Our DFT code, r²SCAN single point with Bader charges (10 atoms, 384 k-points): 50 s on 4 vCPUs (AMD EPYC)."]}}